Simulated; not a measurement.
{"formula": "Zr5Ge4", "space_group": "P4_12_12", "property": "core-level shift in X-ray photoemission", "of": {"line": "Ge 3d", "reference": "germanium, in space group 227"}, "method": {"name": "r²SCAN without spin–orbit coupling, with a core electron lifted to the Fermi level on one atom in a supercell of 72 atoms, and the valence electrons relaxed (ΔSCF). Our own script subtracts the reference crystal's result", "program": "VASP 6.6.1, with our DFT code and pydefect 0.10.1 for a charged supercell's images", "known_error": "In our tests on 43 lines of metals it missed the measured shifts by 0.3 eV on average, and Pd's and Pt's in intermetallics were about 0.6 too high."}, "notes": ["The reference is counted from its valence band's top, so the shift is higher than it would be from its Fermi level, by up to its gap. The reference's hole is corrected for its periodic images, and that is subtracted with it.", "The sites of Ge are numbered as the structure lists them, and a value without a site is the mean over its atoms.", "A positive shift is a higher binding energy than the reference's. The initial-state part is from the level's depth in the ground state, and the screening part is positive where the hole is screened less well than in the reference. Satellites, vibrations and surfaces are left out.", "The level's depth is from the crystal's own cell, and the screening part from two runs of the supercell with the same settings, with the hole and without. There the hole's atom is a species of its own, and the others may have softer PAW files.", "The reference was calculated at its measured structure."], "caution": "The crystal's structure or ground state is in some doubt; see the notes after the results.", "structure": {"cell": {"a": 7.259, "c": 13.199}, "sites": [["Zr", "4a", 0.1714, 0.1714, 0], ["Zr", "8b", 0.0009, 0.3448, 0.2191], ["Zr", "8b", 0.0017, 0.8462, 0.1231], ["Ge", "8b", 0.0394, 0.3022, 0.8162], ["Ge", "8b", 0.1408, 0.799, 0.9218]], "relaxed_in": "r²SCAN", "starting_structure": "a calculated one from the Materials Project"}, "values": {"binding_energy_from_the_fermi_level_eV": 28.29, "binding_energy_shift_eV": -1.07, "initial_state_part_eV": -0.82, "screening_part_eV": -0.25, "binding_energy_from_the_fermi_level_by_site_eV": {"Ge1": 28.26, "Ge2": 28.32}, "binding_energy_shift_by_site_eV": {"Ge1": -1.1, "Ge2": -1.04}, "initial_state_part_by_site_eV": {"Ge1": -0.86, "Ge2": -0.78}, "screening_part_by_site_eV": {"Ge1": -0.25, "Ge2": -0.26}, "counted_from": "the Fermi level", "reference_counted_from": "the valence band's top"}, "ground_state": {"method": "r²SCAN", "program": "our DFT code", "energy_above_hull_meV_per_atom": 0, "magnetic_order": "none"}, "notes_on_the_results": {"notes": ["The remaining notes are on the crystal's structure and ground state.", "Learned potentials relaxed some other structures of this formula and put them higher, and DFT didn't calculate them, so one may still be lower."]}, "run_times": {"this_property": ["Our DFT code, r²SCAN DFPT permittivity and Born charges with their ground state (2 atoms, 9×9×9 k-mesh, 9×9×9 k-mesh for the density and further k-points of its own for the field's response): 6 s on 4 vCPUs (AMD EPYC).", "pydefect, image-charge correction: 3 s on 4 vCPUs (AMD EPYC).", "Its runs, timed or not, include those on its reference."]}}